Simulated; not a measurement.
{"formula": "C6H8ClCuN2", "space_group": "C2/c", "property": "refractive index and optical absorption", "method": {"name": "r²SCAN+rVV10 by independent particles, moved to HSE06's gap, without excitons, local fields, phonons or spin–orbit coupling", "program": "dft", "known_error": "In our tests on 54 crystals with direct gaps over 1.2 eV, it missed the refractive index measured below the gap by 3% on average, while Abbe numbers were about a quarter too high, and absorption near the edge was often only half the measured."}, "notes": ["Local fields would lower the index and the absorption most for light polarised perpendicular to its layers. In our tests on four layered semiconductors, that index less the one within the layers was 0.2 to 0.6 too high, so a large birefringence may be half the real one, and a small one many times too small or of the wrong sign.", "The onsets share the error of HSE06's gap. In our tests on 80 compounds of Cu or Ag, HSE06 missed the measured gap by 0.35 eV on average, and was usually too narrow.", "Coordinates of k are in the reciprocal axes of the conventional cell.", "The remaining notes are on the crystal's structure and ground state.", "r²SCAN binds monovalent Cu in halides too weakly against divalent Cu and the metal, by 0.3 to 0.5 eV for each Cu atom in our tests against measurement. So it makes the real CuCl, CuBr and CuI unstable, and halides with less Cu too stable.", "r²SCAN+rVV10 puts Cu's and Ag's filled d levels too high, so such a compound's gap is typically 0.6 to 1.1 eV too narrow, and can close."], "structure": {"cell": {"a": 18.705, "b": 6.97, "c": 12.394, "beta": 118.03}, "sites": [["N", "8f", 0.1305, 0.0889, 0.0436], ["N", "8f", 0.1385, 0.061, 0.7577], ["H", "8f", 0.0083, 0.2374, 0.0888], ["H", "8f", -0.007, 0.3233, 0.6074], ["H", "8f", 0.0378, 0.0787, 0.3493], ["H", "8f", 0.0816, 0.3972, 0.7406], ["H", "8f", 0.0706, 0.4462, 0.5929], ["H", "8f", 0.0851, 0.2983, 0.4173], ["H", "8f", 0.196, 0.3192, 0.1497], ["H", "8f", 0.2014, 0.189, 0.3413], ["Cu", "8f", 0.1623, 0.1529, 0.9181], ["C", "8f", 0.049, 0.1787, 0.4232], ["C", "8f", 0.0589, 0.3412, 0.6482], ["C", "8f", 0.0937, 0.0777, 0.5423], ["C", "8f", 0.0985, 0.1547, 0.6504], ["C", "8f", 0.168, 0.1835, 0.1507], ["C", "8f", 0.1714, 0.1111, 0.2559], ["Cl", "8f", 0.1996, 0.4784, 0.9585]], "relaxed_in": "r²SCAN+rVV10", "starting_structure": "a measured one from the Crystallography Open Database"}, "values": {"refractive_index_at_long_wavelengths": 1.91, "electronic_permittivity": 3.67, "refractive_index_at_589_nm": 2.11, "refractive_index_at_589_nm_by_polarisation": {"nearly perpendicular to the bc plane": 1.79, "along b": 1.96, "at 5° from c": 2.51}, "birefringence_at_long_wavelengths": 0.419, "birefringence_at_589_nm": 0.716, "abbe_number": null, "onset_of_direct_absorption_at_1_per_μm_eV": 2.56, "onset_above_band_gap_eV": 0.0, "onset_of_direct_absorption_at_10_per_μm_eV": 2.6, "direct_absorption_at_589_nm_per_μm": 0, "efficiency_of_an_ideal_solar_cell_0.5_μm_thick_by_direct_absorption_percent": 11.4}, "ground_state": {"method": "r²SCAN+rVV10", "program": "dft", "energy_above_hull_meV_per_atom": 190, "magnetic_order": "none"}, "notes_on_the_results": {"notes": ["Every transition is moved up by 1.07 eV, which makes the least direct gap 2.56 eV, as in HSE06. That is also its band gap.", "The transition across r²SCAN+rVV10's least direct gap, at the zone-boundary point k = (1, 0, 0), is weak: its Kane energy 2|p|²/m is 0.18 eV, as a mean over polarisations. The first transition at that point whose mean Kane energy is 1 eV or more lies 2.37 eV higher. But absorption is strong just above that gap, so the transition across the least direct gap doesn't describe the edge.", "The polarisations' onsets lie close together: their spread, from where one reaches 1 per μm to where all do, is 0.02 eV.", "Up to 10 eV, the mean ε₂, smoothed by 0.1 eV, has 6 peaks, of which the lowest in energy and the most prominent are 4.6 at 3.0 eV, 3.1 at 5.0 eV, 3.4 at 6.3 eV and 3.0 at 8.6 eV.", "The mean index rises by 0.5913 from 656 to 486 nm, for an Abbe number of 1.9, which doesn't count, since the crystal absorbs at or near those wavelengths.", "Sunlight (AM1.5G) offers 5.5 mA/cm² above the band gap of 2.56 eV, of which a film 500 nm thick on a mirror, with no reflection at its front, absorbs 5.5. With only the radiative loss of a perfect absorber with that gap, a film's efficiency would be 11.4%.", "The remaining notes are on the crystal's structure and ground state.", "Its volume ends 5% smaller than in the measured structure from which it began. The calculation leaves out thermal and zero-point expansion."]}, "run_times": {"this_property": ["HSE06 single point with band energies (72 atoms, 16 k-points, bands at 4 k-points): 37 s on 32 vCPUs (AMD EPYC).", "r²SCAN+rVV10 single point with independent-particle optics (72 atoms, 30 k-points, 309 bands, k·p interpolation between the k-points): 1.7 min on 16 vCPUs (AMD EPYC).", "r²SCAN+rVV10 single point with independent-particle optics (72 atoms, 30 k-points, 1 k-point for the optics, 86 empty bands): 41 s on 16 vCPUs (AMD EPYC).", "Together these used 58 vCPU-minutes."]}}